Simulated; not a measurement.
{"formula": "C2H9ClFeN3O3S", "space_group": "P-1", "property": "orbital make-up of the electronic states", "method": {"name": "r²SCAN+rVV10, with Löwdin's projections of the states", "program": "our DFT code", "known_error": "In our tests on 61 crystals, our DFT code and VASP agreed within 0.05 eV on a centre and 1 point on a share nine times in ten, but another choice of orbitals often changes a share by 10 to 60% of itself, and typically moves a centre by 0.1 eV, or by 0.3 for an early metal's d and 0.7 for a metal's p."}, "notes": ["Our DFT code projects the states on free atoms' orbitals, made orthogonal by Löwdin's method, and our own script averages over energy, so counts and shares are approximate.", "A shell's centre is the mean energy of the middle 80% of its filled states, over all its element's atoms, and its marks are the means around their 10% and 90% points. Its count includes its share of the bonds, so a formally empty shell has one too.", "What a shell has below the lowest energy that is counted, as in the 2s bands of N, O and F, is left out, so its count can be short.", "Energies are from the valence-band top, and states are counted down to −12 eV. A shell may have gaps between its marks, so its centre is a mean and needn't be a level. Weight in a distant band can pull a mark far out, and the centre too.", "The shares of the highest filled and the lowest empty state are means over any states that are degenerate with them. Those within 0.3 eV can differ, since a flatter band nearby can outweigh that state.", "The rest of the states lies in shells that aren't named, such as most elements' outer s, or in no orbital, as between the atoms. Most metals' empty p shells aren't projected on, so their neighbours' counts and shares take in part of that weight."], "caution": "The crystal's structure or ground state is in some doubt; see the notes after the results.", "structure": {"cell": {"a": 6.464, "b": 7.87, "c": 9.546, "alpha": 106.98, "beta": 90.64, "gamma": 113.1}, "sites": [["Fe", "2i", 0.0329, 0.3408, 0.4465], ["C", "2i", 0.252, 0.6566, 0.2782], ["C", "2i", 0.3349, 0.8683, 0.2849], ["O", "2i", 0.0891, 0.9011, 0.8472], ["O", "2i", 0.1615, 0.3384, 0.9516], ["O", "2i", 0.2059, 0.1784, 0.6149], ["N", "2i", 0.0451, 0.7891, 0.7281], ["N", "2i", 0.1433, 0.263, 0.555], ["N", "2i", 0.2875, 0.8773, 0.1351], ["H", "2i", 0.0772, 0.5715, 0.2234], ["H", "2i", 0.112, 0.806, 0.0986], ["H", "2i", 0.2654, 0.3127, 0.0088], ["H", "2i", 0.247, 0.9429, 0.3583], ["H", "2i", 0.2573, 0.4363, 0.9094], ["H", "2i", 0.3592, 0.5898, 0.2197], ["H", "2i", 0.3478, 1.0216, 0.1376], ["H", "2i", 0.3644, 0.8098, 0.0566], ["H", "2i", 0.5168, 0.9484, 0.323], ["S", "2i", 0.2708, 0.6382, 0.4639], ["Cl", "2i", 0.4709, 0.6836, 0.8479]], "relaxed_in": "r²SCAN+rVV10", "starting_structure": "a measured one from the Crystallography Open Database"}, "values": {"filled_shells": {"Fe 3d": {"electrons_per_atom": 6.5, "centre_eV": -1.75, "lower_mark_eV": -5.8, "upper_mark_eV": -0.3}, "C 2p": {"electrons_per_atom": 2.9, "centre_eV": -5.79, "lower_mark_eV": -9.2, "upper_mark_eV": -3.3}, "O 2p": {"electrons_per_atom": 4.3, "centre_eV": -5.45, "lower_mark_eV": -8.1, "upper_mark_eV": -1.2}, "N 2p": {"electrons_per_atom": 3.2, "centre_eV": -7.07, "lower_mark_eV": -8.9, "upper_mark_eV": -1.8}, "H 1s": {"electrons_per_atom": 0.5, "centre_eV": -6.67, "lower_mark_eV": -9.9, "upper_mark_eV": -3.4}, "S 3p": {"electrons_per_atom": 4.1, "centre_eV": -3.36, "lower_mark_eV": -6.0, "upper_mark_eV": -0.9}, "Cl 3p": {"electrons_per_atom": 5.7, "centre_eV": -1.65, "lower_mark_eV": -2.4, "upper_mark_eV": -1.5}}, "shares_within_0.3_eV_of_the_valence_band_top_percent": {"O 2p": 25, "Fe 3d": 25, "N 2p": 22, "S 3p": 20, "H 1s": 1, "Cl 3p": 1, "C 2p": 1, "the rest": 5}, "shares_within_0.3_eV_of_the_conduction_band_bottom_percent": {"Fe 3d": 56, "S 3p": 32, "N 2p": 3, "O 2p": 2, "H 1s": 1, "C 2p": 1, "the rest": 6}, "shares_of_the_highest_filled_state_percent": {"O 2p": 29, "S 3p": 25, "N 2p": 23, "Fe 3d": 17, "H 1s": 1, "Cl 3p": 1, "C 2p": 1, "the rest": 3}, "shares_of_the_lowest_empty_state_percent": {"Fe 3d": 55, "S 3p": 32, "N 2p": 3, "O 2p": 2, "H 1s": 1, "C 2p": 1, "the rest": 6}}, "ground_state": {"method": "r²SCAN+rVV10", "program": "our DFT code", "energy_above_hull_meV_per_atom": 317, "magnetic_order": "none"}, "notes_on_the_results": {"notes": ["The remaining notes are on the crystal's structure and ground state.", "Its volume ends 6% smaller than in the measured structure from which it began. The calculation leaves out thermal and zero-point expansion.", "In our tests on crystals of molecules, so narrow a gap in r²SCAN+rVV10 was typically 40 to 50% narrower than HSE06's."]}, "run_times": {"this_property": ["Our DFT code, r²SCAN+rVV10 single point with density of states (40 atoms, 60 k-points, 480-point k-mesh for the density of states): 2.1 min on 16 vCPUs (Intel Xeon)."]}}